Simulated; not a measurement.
{"formula": "VNiGa2", "space_group": "P4/mmm", "property": "plasma frequency and Fermi velocity", "method": {"name": "r²SCAN", "program": "The DFT code and BoltzTraP2 26.3.1", "known_error": "In our tests on 28 metals, its plasma frequencies missed the measured ones by 13% in the median and were mostly too high, most of all in the magnets Fe and FeSn, at 1.7 and 2.6 times the measured."}, "notes": ["BoltzTraP2 interpolated the bands from 192 irreducible k-points. The sums over the Fermi surface are at 300 K, without spin–orbit coupling. The plasma frequency is Drude's, unscreened. All electrons are taken to have one mean free path λ, which isn't calculated. Correlations that make electrons heavier are left out.", "These are the figures of the magnetic order that is given, and can change much with that order."], "caution": "The crystal's structure or ground state is in some doubt; see the notes after the results.", "structure": {"cell": {"a": 2.689, "c": 7.216}, "sites": [["V", "1a", 0, 0, 0], ["Ni", "1b", 0, 0, 0.5], ["Ga", "2h", 0.5, 0.5, 0.2737]], "relaxed_in": "r²SCAN", "starting_structure": "a calculated one from the Alexandria database"}, "values": {"plasma_frequency_eV": 3.3, "rms_fermi_velocity_1e5_m_per_s": 4.07, "resistivity_times_mean_free_path_1e-16_ohm_m2": 19.8, "lowest_plasma_frequency_eV": 3.21, "highest_plasma_frequency_eV": 3.48, "resistivity_times_mean_free_path_along_best_axis_1e-16_ohm_m2": 18.5, "resistivity_times_mean_free_path_along_worst_axis_1e-16_ohm_m2": 22.9}, "ground_state": {"method": "r²SCAN", "program": "dft", "energy_above_hull_meV_per_atom": 40, "magnetic_order": "antiferromagnetic"}, "notes_on_the_results": {"notes": ["The plasma frequency is 3.21 eV in the ab plane and 3.48 along c, with a root mean square of 3.30. On their own k-mesh, these sums have 0.33 states per eV and atom at the Fermi level.", "The resistivity times λ is 18.5 × 10⁻¹⁶ Ω m² in the ab plane and 22.9 along c, with a harmonic mean of 19.8.", "The remaining notes are on the crystal's structure and ground state.", "Only some starts reach its moments, and DFT often gives such a metal moments that the real one lacks, so this one's may not be real."]}, "run_times": {"this_property": ["r²SCAN single point with band energies, 3 runs (8 atoms, 810 k-points, spin-polarised): from 9 s (bands at 84 k-points) to 18 s (bands at 320 k-points) on 16 vCPUs (AMD EPYC), summing to 39 s.", "BoltzTraP2, band interpolation and Boltzmann transport, 2 runs (8 atoms, 8 bands): 4 s (192 irreducible k-points) and 5 s (84 irreducible k-points) on 4 vCPUs (Intel Xeon).", "Together these used 11 vCPU-minutes."]}}